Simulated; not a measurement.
{"formula": "Hg2As3Cl", "space_group": "C2/c", "property": "Bader charges", "method": {"name": "r²SCAN+rVV10, with Bader's analysis of the density", "program": "our DFT code", "known_error": "In our tests on over 100 crystals, our DFT code's and VASP's mean charges of an element differed by 0.01 e in the median, and by about 0.3 e at most, in perchlorates, where our DFT code's match a calculation with all the electrons."}, "notes": ["Sites are numbered by element in the order of the structure's list, and are given only where an element's atoms differ by 0.05 e or more.", "A Bader charge is not an oxidation state: in a salt it's usually smaller, and in an alloy it also counts how the atoms share the space.", "Our own script averages the atoms' charges, and gives any maximum of the density on a bond between two like atoms of a non-metal or metalloid to those atoms.", "The values leave out spin–orbit coupling.", "The remaining notes are on the crystal's structure and ground state.", "The gap in r²SCAN+rVV10 is typically 20 to 30% too narrow, by our tests."], "structure": {"cell": {"a": 7.971, "b": 9.221, "c": 8.193, "beta": 100.2}, "sites": [["Hg", "8f", 0.2203, 0.1325, 0.1513], ["As", "4e", 0, 0.2954, 0.25], ["As", "8f", 0.1322, 0.4381, 0.4879], ["Cl", "4e", 0, 0.862, 0.25]], "relaxed_in": "r²SCAN+rVV10", "starting_structure": "a calculated one, made by putting other elements into a structure from the Materials Project or the Crystallography Open Database and relaxing it with the learned potential PET-OMat"}, "values": {"mean_charges_e": {"Hg": 0.29, "As": 0.03, "Cl": -0.68}, "charges_of_unlike_sites_e": {"As1": -0.02, "As2": 0.06}, "mean_basin_volumes_Å3": {"Hg": 25.0, "As": 23.1, "Cl": 28.9}}, "ground_state": {"method": "r²SCAN+rVV10", "program": "our DFT code", "energy_above_hull_meV_per_atom": 0, "magnetic_order": "none"}, "run_times": {"this_property": ["Our DFT code, r²SCAN+rVV10 single point with Bader charges (12 atoms, 147 k-points): 13 s on 16 vCPUs (Intel Xeon)."]}}